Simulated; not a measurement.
{"formula": "TiTa3C4", "space_group": "Pm-3m", "property": "vacancy", "of": {"defect": "Ti vacancy", "charge": 0}, "method": {"name": "r²SCAN supercell, relaxed in a fixed cell", "program": "dft", "known_error": "In 25 pure metals the vacancy's energy was 0.3 eV from the measured one on average and up to 1.1 eV off; no alloy or metallic compound was checked, and of magnetic compounds only two oxides, whose O vacancies were 0.3 and 0.9 eV too high."}, "notes": ["It is in a supercell of 72 atoms that repeats every 9.9 Å.", "In the compound the chemical potential of Ti is at most its element's, and wherever it is lower, the vacancy costs less by as much.", "The values leave out spin–orbit coupling."], "structure": {"cell": {"a": 4.433}, "sites": [["Ti", "1a", 0, 0, 0], ["Ta", "3c", 0, 0.5, 0.5], ["C", "1b", 0.5, 0.5, 0.5], ["C", "3d", 0.5, 0, 0]], "relaxed_in": "r²SCAN", "starting_structure": "a calculated one from the Alexandria database"}, "values": {"formation_energy_with_its_atom_put_in_its_element_eV": 4.95, "the_same_with_no_atom_moved_eV": 5.71, "element_as": "ω-Ti (space group P6/mmm, lower in r²SCAN than its usual form)", "change_of_net_moment_muB": 0.0}, "ground_state": {"method": "r²SCAN", "program": "dft", "energy_above_hull_meV_per_atom": 1, "magnetic_order": "none"}, "notes_on_the_results": {"notes": ["Relaxing moves the nearest atoms: 6 C by 0.07 Å outwards.", "A learned potential (PET-OMat) gave DFT its first guess, and found no other low minimum by pushing the atoms around this vacancy. A further starting structure for DFT had two opposite C inside the vacancy as a dimer, which published calculations find lowest in rock-salt carbides of Ti, Zr, Hf and V, though not of Nb or Ta (Smirnova et al., arXiv:2310.04841). That gave no lower form. Also relaxed: the same site from a starting structure with a dimer, 4.59 eV higher (its largest move is C's 2.34 Å and its shortest new contact is C–C at 1.48 Å). That comparison is only on the relaxation's coarser k-points."]}, "run_times": {"this_property": ["The learned potential PET-OMat, relaxations of a supercell with a vacancy (71 atoms, 1 defect position): 38 s on 16 vCPUs (Intel Xeon).", "r²SCAN relaxation in a fixed cell, 3 runs (3×3×3 k-mesh): from 24 s (72 atoms, 4 steps) to 71 s (71 atoms, 7 steps) on 16 vCPUs (AMD EPYC), summing to 2.0 min.", "r²SCAN single point, 6 runs (71 atoms): from 18 s (3×3×3 k-mesh) to 70 s (162 k-points) on 16 vCPUs (AMD EPYC), summing to 5.2 min.", "r²SCAN single point, 2 runs (8 atoms): 4 s (1,458 k-points) and 10 s (243 k-points) on 4 vCPUs (AMD EPYC).", "Together these used 2.1 vCPU-hours.", "Its runs, timed or not, include those on the perfect crystal, but not any shared ones behind its element's energy."]}}